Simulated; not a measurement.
{"formula": "Sr3GaN3", "space_group": "P6_3/m", "property": "electronic permittivity and Born charges", "method": {"name": "HSE06 perturbation theory, with the ions held, on the structure from r²SCAN", "program": "dft", "known_error": "In our tests of HSE06 on 19 crystals without moments, the electronic permittivity was typically 2% from the measured one, and at worst 35% too low."}, "notes": ["The structure's stability wasn't tested in HSE06."], "caution": "Some of these results are doubtful; see the notes after them.", "structure": {"cell": {"a": 7.569, "c": 5.408}, "sites": [["Sr", "6h", 0.358, 0.072, 0.25], ["Ga", "2c", "1/3", "2/3", 0.25], ["N", "6h", 0.0956, 0.693, 0.25]], "relaxed_in": "r²SCAN", "starting_structure": "a measured one from the Crystallography Open Database"}, "values": {"electronic_permittivity": null, "refractive_index": null, "principal_refractive_indices": null, "birefringence": null, "reflectance_below_the_gap": null, "electronic_polarisability_Å3_per_formula_unit": null, "electronic_permittivity_tensor": null, "born_charges_e": null}, "ground_state": {"method": "r²SCAN", "program": "dft", "energy_above_hull_meV_per_atom": 0, "magnetic_order": "none"}, "notes_on_the_results": {"notes": ["The numbers that follow are only as calculated, and are too unsure to count as results. The response to a field didn't converge with the k-points of our usual mesh, and no finer one was run.", "Electronic permittivity ε∞, with the ions held: 5.83 in the plane of a and b and 4.33 along c, with a mean of 5.33. Well below the gap and above the vibrations, the mean gives a refractive index of 2.309, and the birefringence is 0.333, with the lower index for a field along c.", "Born charges in e, as means over directions: Sr +2.28 (principal values +1.53, +2.30 and +3.02), Ga +1.57 (principal values −0.21, +2.45 and +2.45), N −2.81 (principal values −3.34, −2.84 and −2.24).", "Where the gap without exact exchange is narrow or closed, as it is here, HSE06's electronic permittivity can be far off.", "The remaining notes are on the crystal's structure and ground state.", "At its size, the gap in r²SCAN is typically 20 to 40% too narrow, by our tests, and can be under half the real one."]}, "run_times": {"this_property": ["HSE06 single point (14 atoms, 36 k-points): 30 s on 16 vCPUs (AMD EPYC).", "HSE06 DFPT permittivity and Born charges with their ground state (14 atoms, 36 k-points): 7.2 min on 16 vCPUs (AMD EPYC).", "Together these used 2.1 vCPU-hours."]}}